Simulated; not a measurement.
{"formula": "Li2CoSn3O8", "space_group": "R-3m", "property": "magnetic ground state among collinear orders", "method": {"name": "r²SCAN+U (U = 2.3 eV on Co)", "program": "dft", "known_error": "On oxides and halides with a U in our tests, it told rightly whether a magnet has a net moment or is an antiferromagnet in 158 of 184, missed measured ordered moments by 0.3 μB on average, and gave an order to 10 of 11 that really have none. Its competing phases and elements may have used any of our builds. Put on one zero, their energies agreed within 0.13 meV per atom in nine of ten, but about one magnetic run in fifty ended in another state."}, "notes": ["The moments are spins alone, and a site's is that within a sphere whose radius is about 0.4 of its atom's shortest bond.", "A label such as O2 counts that element's sites, in the structure's order.", "The values with spin–orbit coupling rest on a further run, with no atom moved and the spins started along c. All the others leave it out.", "In our tests on oxides, the gap in r²SCAN with a U missed measured ones by 0.5 eV on average, and was about as often too wide as too narrow."], "caution": "Some of these results are doubtful; see the notes after them.", "values": {"magnetic_order": "antiferromagnetic", "kind_of_order_is_decided_in_this_method": true, "net_moment_μB_per_formula_unit": 0.0, "site_moments_μB": {"Co": [2.62, -2.62], "O2": [0.04, -0.04]}, "with_spin_orbit": {"sizes_of_spin_moments_μB": {"Co": 2.62}}, "without_it_on_the_same_k_points": {"sizes_of_spin_moments_μB": {"Co": 2.62}}, "list_of_orders": [{"order": "the ground state's order (spins opposed in all of the Co–Co pairs at 6.14 Å)", "energy_meV_per_magnetic_atom": -3.9}, {"order": "spins opposed in 2/3 of the Co–Co pairs at 6.14 Å", "energy_meV_per_magnetic_atom": -3.0}, {"order": "spins opposed in 1/3 of the Co–Co pairs at 6.14 Å", "energy_meV_per_magnetic_atom": -1.7}, {"order": "parallel spins", "energy_meV_per_magnetic_atom": 0}]}, "structure": {"cell": {"a": 6.241, "c": 14.929}, "sites": [["Li", "6c", 0, 0, 0.3813], ["Co", "3a", 0, 0, 0], ["Sn", "9d", 0.5, 0, 0.5], ["O", "6c", 0, 0, 0.2421], ["O", "18h", 0.1518, 0.8482, 0.0907]], "relaxed_in": "r²SCAN+U (U = 2.3 eV on Co)", "starting_structure": "a calculated one, made by putting other elements into a structure from the Materials Project or the Crystallography Open Database and relaxing it with the learned potential PET-OMat"}, "ground_state": {"method": "r²SCAN+U", "program": "dft", "energy_above_hull_meV_per_atom": 13}, "notes_on_the_results": {"notes": ["By their coarse meshes of k-points, the list's energies can be several meV off.", "Spins are opposed in all of the Co–Co pairs at 6.14 Å and in none at 6.24 Å. The spins form alternating (001) layers, 5.0 Å apart. With its spins parallel, the net moment is 3.00 μB per formula unit, which counts the spin outside the spheres too.", "This is the lowest state found from five collinear starts. The list's distances and energies, per Co, are from rougher runs with fewer k-points, on the structure relaxed from parallel spins. With the full k-points, and relaxed only where that promised a gain, this state lies 3.9 meV per Co below parallel spins. Relaxing this order promised next to no gain, so its structure is the one to which the parallel start relaxed. The list leaves out the state without moments, which lies at +2206.", "The electrons with a U may settle in several states, and this is the lowest that a search found in this cell. The orbitals with a U have less symmetry than the starting structure, and the atoms were free to follow. A run that starts from free atoms' orbitals, with high parallel spins, ends instead in a metal. That lies 69 meV per atom above the lowest state that a search of the orbitals finds, with both on a starting guess that a learned potential had relaxed and DFT hadn't."]}}